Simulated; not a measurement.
{"formula": "Mn2AlC", "space_group": "R3m", "property": "plasma frequency and Fermi velocity", "method": {"name": "r²SCAN", "program": "The DFT code and BoltzTraP2 26.3.1", "known_error": "In our tests on 28 metals, its plasma frequencies missed the measured ones by 13% in the median and were mostly too high, most of all in the magnets Fe and FeSn, at 1.7 and 2.6 times the measured."}, "notes": ["BoltzTraP2 interpolated the bands from 612 irreducible k-points. The sums over the Fermi surface are at 300 K, without spin–orbit coupling. The plasma frequency is Drude's, unscreened. All electrons are taken to have one mean free path λ, which isn't calculated. Correlations that make electrons heavier are left out.", "These are the figures of the magnetic order that is given, and can change much with that order.", "The remaining notes are on the crystal's structure and ground state.", "r²SCAN can give a metal moments that are too large, or that the real one lacks, and can choose the wrong order."], "caution": "The crystal's structure or ground state is in some doubt; see the notes after the results.", "values": {"plasma_frequency_eV": 2.74, "rms_fermi_velocity_1e5_m_per_s": 3.04, "resistivity_times_mean_free_path_1e-16_ohm_m2": 21.4, "lowest_plasma_frequency_eV": 2.32, "highest_plasma_frequency_eV": 2.93, "resistivity_times_mean_free_path_along_best_axis_1e-16_ohm_m2": 20.5, "resistivity_times_mean_free_path_along_worst_axis_1e-16_ohm_m2": 23.3}, "structure": {"cell": {"a": 2.849, "c": 19.227}, "sites": [["Mn", "3a", 0, 0, 0], ["Mn", "3a", 0, 0, 0.2199], ["Al", "3a", 0, 0, 0.4435], ["C", "3a", 0, 0, 0.6103]], "relaxed_in": "r²SCAN", "starting_structure": "a calculated one from the Alexandria database"}, "ground_state": {"method": "r²SCAN", "program": "dft", "energy_above_hull_meV_per_atom": 24, "magnetic_order": "antiferromagnetic"}, "notes_on_the_results": {"notes": ["The plasma frequency is 2.93 eV in the ab plane and 2.32 along c, with a root mean square of 2.74. On their own k-mesh, these sums have 0.35 states per eV and atom at the Fermi level.", "The resistivity times λ is 20.5 × 10⁻¹⁶ Ω m² in the ab plane and 23.3 along c, with a harmonic mean of 21.4.", "The remaining notes are on the crystal's structure and ground state.", "The crystal lies 24 meV per atom above another structure of this formula, one built by analogy with a form of Cr₂AlC, in space group P6_3/mmc."]}, "run_times": {"this_property": ["r²SCAN single point with band energies, 5 runs (8 atoms, 2,888 k-points, spin-polarised): from 17 s (bands at 266 k-points) to 28 s (bands at 612 k-points) on 16 vCPUs, summing to 1.9 min.", "BoltzTraP2, band interpolation and Boltzmann transport, 3 runs (8 atoms, 8 bands): from 6 s (111 irreducible k-points) to 8 s (612 irreducible k-points) on 4 vCPUs (AMD EPYC), summing to 20 s.", "Together these used 32 vCPU-minutes."]}}